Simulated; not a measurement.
{"formula": "KLiSnF4", "space_group": "P2_1/m", "property": "spin–orbit splittings at the band edges", "method": {"name": "r²SCAN with spin–orbit coupling", "program": "dft", "known_error": "In our tests on 11 semiconductors with no atom heavier than tellurium, r²SCAN's split-off energies were typically 5% under the measured ones (in Carrier and Wei, arXiv:cond-mat/0403409), while its gaps are usually too narrow, and its spin splittings have had only one test against measurement (Sakano et al., arXiv:1205.3005)."}, "notes": ["The bands, and so the gap, were made self-consistent with spin–orbit coupling, with no atom moved.", "The crystal has an inversion, which with time reversal keeps every level twofold, so no band's spins are split.", "Coordinates of k are in the reciprocal axes of the conventional cell.", "The remaining notes are on the crystal's structure and ground state.", "The gap of a halide in r²SCAN is typically 25 to 35% too narrow, by our tests."], "values": {"r²SCAN_gap_without_the_coupling_eV": 3.31, "r²SCAN_gap_with_the_coupling_eV": 3.3, "valence_top_at": "Γ", "conduction_bottom_at": "near k = (0.5, 0.22, −0.5)", "valence_spin_splitting_meV": 0, "valence_spin_splitting_coefficient_α_eV_Å": 0, "conduction_spin_splitting_meV": 0, "conduction_spin_splitting_coefficient_α_eV_Å": 0}, "structure": {"cell": {"a": 6.347, "b": 5.716, "c": 7.088, "beta": 111.3}, "sites": [["K", "2e", 0.2348, 0.25, 0.0437], ["Li", "2e", 0.5028, 0.25, 0.7266], ["Sn", "2e", 0.7841, 0.25, 0.4556], ["F", "2e", 0.4554, 0.25, 0.4505], ["F", "2e", 0.8067, 0.25, 0.8118], ["F", "4f", 0.3579, 0.5052, 0.778]], "relaxed_in": "r²SCAN", "starting_structure": "a calculated one from the Alexandria database"}, "ground_state": {"method": "r²SCAN", "program": "dft", "energy_above_hull_meV_per_atom": 75, "magnetic_order": "none"}, "notes_on_the_results": {"notes": ["Without the coupling, neither edge is a threefold level that lies clear of the other bands, so no split-off energy is given."]}, "run_times": {"this_property": ["r²SCAN+SOC single point with band energies (14 atoms, 36 k-points, with a search for the band edges over many further k-points): 19 s on 16 vCPUs (Intel Xeon)."]}}